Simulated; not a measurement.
{"formula": "Ca3MgMnO6", "space_group": "R-3c", "property": "altermagnetism and spin splitting", "method": {"name": "r²SCAN+U (U = 1.7 eV on Mn)", "program": "dft", "known_error": "Its classing of a given order agreed with a second analysis for all 137 antiferromagnets in our tests, and r²SCAN overstated the largest splitting by 40% in the one metal that we set against photoemission (Yang et al., arXiv:2405.12575)."}, "notes": ["A mean splitting is over a k-mesh with points where symmetry allows no splitting, which in our tests made it typically 5% too low, and can hide most of a small one.", "The remaining notes are on the crystal's structure and ground state.", "In our tests on oxides, the gap in r²SCAN with a U missed measured ones by 0.5 eV on average, and was about as often too wide as too narrow.", "r²SCAN+U can choose the wrong magnetic order, or give one to a crystal that really has none."], "values": {"is_altermagnet": true, "largest_spin_moment_within_a_sphere_μB": 2.58, "wave_type": "g", "mean_splitting_in_the_top_1_eV_of_filled_states_eV": 0.011, "mean_splitting_in_the_bottom_1_eV_of_empty_states_eV": 0.006, "largest_splitting_in_those_filled_states_eV": 0.076, "is_clearly_below_other_sorts_of_order": true, "best_other_order_less_best_altermagnet_meV_per_magnetic_atom": 1.4}, "structure": {"cell": {"a": 9.13, "c": 10.518}, "sites": [["Ca", "18e", 0.3632, 0, 0.25], ["Mg", "6a", 0, 0, 0.25], ["Mn", "6b", 0, 0, 0], ["O", "36f", 0.025, 0.1774, 0.3905]], "relaxed_in": "r²SCAN+U (U = 1.7 eV on Mn)", "starting_structure": "a guess, made by putting other elements into another crystal's structure, and relaxing or resizing it with learned potentials"}, "ground_state": {"method": "r²SCAN+U", "program": "dft", "energy_above_hull_meV_per_atom": 0, "magnetic_order": "antiferromagnetic"}, "notes_on_the_results": {"notes": ["In the calculated order, spins are opposed in all of the Mn–Mn pairs at 5.26 Å and in all at 5.56 Å. The real crystal's pattern can be another.", "It is an altermagnet, of g-wave type. No translation or inversion takes one spin's atoms to the other's, but a twofold rotation does. So the two spins' bands are split, with a sign that changes across four surfaces through Γ. Of the orders that were searched, the best that isn't an altermagnet lies 1.4 meV per Mn higher. That compares the best order of each sort on the structure and k-points of the search's rougher runs, and so leaves out what each gains by relaxing. An order that alternates from cell to cell is no altermagnet. For each of the 3 distinct ways to double the cell, the one that is most like this order was also run, with no atom moved from this order's own relaxed structure. The lowest of those, which alternates across the (101) planes, lies 3.2 meV per Mn higher. The energy that is given for the best other order counts the lowest of the doubled cells too.", "The splittings leave out spin–orbit coupling, and are between each band and the same band of the other spin at its k-point. The largest splitting found in the top 1 eV of the filled states is 0.076 eV, between −1.03 and −0.95 eV from the valence top, at a point near k = (0.25, 0.38, 0.25). Bands are paired in order of energy, which understates a splitting where they cross. Here k is in the reciprocal axes of the conventional cell."]}, "run_times": {"this_property": ["r²SCAN+U single point, 4 runs (spin-polarised): from 11 s (22 atoms, 128 k-points) to 52 s (44 atoms, 64 k-points) on 16 vCPUs (AMD EPYC), summing to 2.1 min."]}}